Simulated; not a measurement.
{"formula": "RhPd2Cu5", "space_group": "I4/mmm", "property": "optical response and colour of a metal", "method": {"name": "r²SCAN", "program": "dft", "known_error": "In our tests on 21 metals, its reflectance near 633 nm missed the measured one by 4 percentage points in the median, but by 19 to 28 in copper, TiN and AuAl₂, and in an earlier test by 38 in VN."}, "notes": ["The spectrum is that of independent particles, without local fields or spin–orbit coupling. The free electrons' damping isn't calculated, but taken as 0.1 eV. The transitions between bands are smeared by 0.1 eV, and their lifetimes, which would smooth peaks and dips, are left out.", "A reflectance is a flat surface's at normal incidence, and the colour is that of its mirror reflection in daylight. They and ε are means over polarisations. The film is free-standing and has that mean ε, and the sunlight is AM1.5G. The sphere is far smaller than the wavelength, and a value for a range is a mean over photon energy.", "r²SCAN puts the filled d bands of Cu too high, so any transitions from them begin too low, in a true metal by some tenths of an eV. These are the figures of the magnetic order that is given, and can change much with that order. The plasma energy and colour can be far off if the moments are false.", "The lowest plasmon is taken as the first energy at which ε₁ rises through zero with an ε₂ under 2, or under 5 if that zero is sharp."], "caution": "The crystal's structure or ground state is in some doubt; see the notes after the results.", "values": {"unscreened_plasma_energy_of_free_electrons_eV": 4.34, "least_unscreened_plasma_energy_over_polarisations_eV": 4.23, "polarisation_of_plasmon_and_onset": "none, as they are those of the mean ε", "lowest_plasmon_eV": null, "interband_onset_eV": null, "reflectance_percent": {"450 nm": 59, "550 nm": 63, "633 nm": 65, "650 nm": 66}, "permittivity_at_633_nm": {"ε1": -10, "ε2": 22}, "interband_ε2": {"0.5 eV": 89, "0.75 eV": 53, "1 eV": 39, "1.25 eV": 30, "1.5 eV": 33, "2 eV": 21, "3 eV": 11, "5 eV": 5.2}, "plasmonic_quality_−ε1/ε2_at_633_nm": 0.45, "colour_CIELAB": {"L*": 83, "a*": 0, "b*": 4, "C*": 4}, "sunlight_absorbed_by_an_opaque_piece_percent": 34, "daylight_through_a_10_nm_film_percent": 23, "width_of_hyperbolic_range_eV": 0.0, "absorption_of_a_small_sphere_in_water_um2_per_um3": {"400 to 700 nm": 17, "700 to 1350 nm": 4.3}, "mean_interband_ε2_from_800_to_2500_nm": 44}, "structure": {"cell": {"a": 4.187, "c": 11.603}, "sites": [["Rh", "2a", 0, 0, 0], ["Pd", "4e", 0, 0, 0.25], ["Cu", "2b", 0, 0, 0.5], ["Cu", "8g", 0, 0.5, 0.1192]], "relaxed_in": "r²SCAN", "starting_structure": "a calculated one from the Alexandria database"}, "ground_state": {"method": "r²SCAN", "program": "dft", "energy_above_hull_meV_per_atom": 61, "magnetic_order": "ferromagnetic", "kind_of_order_is_decided_in_this_method": false}, "notes_on_the_results": {"notes": ["The free electrons' plasma energy is 4.34 eV (4.2 across c and 4.6 along c). The mean ε₁ first rises through zero at 7.26 eV, but with an ε₂ of 2.7 that is too damped to count as a plasmon. With such a loss a zero counts only if its width is under a fifth of its energy, and this one's width is 3.99 eV. The mean ε has no plasmon up to 24 eV.", "The mean ε₂ of the transitions between bands is already over 1 at 0.3 eV, the lowest energy that is looked at, so no onset is given.", "The absorption of a small sphere of it in water has no strong, clear peak between 0.5 and 5 eV, but rises to 74 μm² per μm³ by 5 eV. The sphere's plasmon needs ε₁ near −3.5 and a small ε₂.", "From 4.96 eV to 5.29 eV, ε₁ is negative for one polarisation and positive for another. But to count as hyperbolic it has to be larger in size than ε₂ in both, and no such range is 0.05 eV wide. Within that stretch it comes nearest at 5.16 eV, where ε is 0.19 + 5.6i across c and −0.84 + 5.2i along c.", "The remaining notes are on the crystal's structure and ground state.", "The crystal's relaxation moved far from the starting structure.", "The magnetic order is undecided, since the lowest states are too close to rank with confidence. DFT often gives a metal weak moments that the real one lacks, so this one's may not be real."]}, "run_times": {"this_property": ["r²SCAN single point with independent-particle optics (8 atoms, 864 k-points, 123 bands, k·p interpolation between the k-points, spin-polarised): 3.4 min on 4 vCPUs (Intel Xeon)."]}}